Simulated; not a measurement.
{"formula": "AgTaO3", "space_group": "R-3c", "property": "electric field gradients and quadrupole couplings", "method": {"name": "r²SCAN", "program": "dft", "known_error": "In our tests on 74 crystals, 83 quadrupole couplings of various elements lay typically 10% from the measured ones, and within 25% four times in five, though small ones can be far off."}, "notes": ["The gradients are for atoms at rest. Vzz is the tensor's principal value of largest size. A coupling is the size of eQVzz/h, for the isotope's tabulated quadrupole moment Q (Stone, IAEA, INDC(NDS)-0833, 2021).", "Spin–orbit coupling is left out, which can move the gradients at and beside Ta. In our tests it moved some heavy elements' by next to nothing, and Bi's in Bi₂Se₃ by over half.", "The remaining notes are on the crystal's structure and ground state.", "r²SCAN puts Cu's and Ag's filled d levels too high, so such a compound's gap is typically 0.8 to 1.5 eV too narrow, and can close."], "caution": "Some of these results are doubtful; see the notes after them.", "structure": {"cell": {"a": 5.522, "c": 13.763}, "sites": [["Ag", "6a", 0, 0, 0.25], ["Ta", "6b", 0, 0, 0], ["O", "18e", 0.4421, 0, 0.25]], "relaxed_in": "r²SCAN", "starting_structure": "a calculated one from the Materials Project"}, "values": {"sites": {"Ag": {"Vzz_1e21_V_per_m2": 3.78, "asymmetry": 0.0}, "Ta": {"Vzz_1e21_V_per_m2": -0.46, "asymmetry": 0.0, "isotope": "181Ta", "quadrupole_coupling_size_MHz": 35.1, "highest_NQR_line_MHz": 7.53}, "O": {"Vzz_1e21_V_per_m2": -1.27, "asymmetry": 0.86, "Vzz_axis": "at 89° to its shortest bond (to Ta)", "isotope": "17O", "quadrupole_coupling_size_MHz": 0.789, "highest_NQR_line_MHz": 0.214}}}, "ground_state": {"method": "r²SCAN", "program": "dft", "energy_above_hull_meV_per_atom": 0, "magnetic_order": "none"}, "notes_on_the_results": {"notes": ["By Löwdin's projections, O's p orbital along the axis of Vzz holds 1.69 electrons, and the two across it 1.66 each on average. These counts move charge from anions to cations, so they compare only between sites with like neighbours, and to about 0.03 electron. In our tests an imbalance of under 0.2 electron followed the gradient poorly.", "Where the asymmetry is near 1, Vzz's sign and axis say little."]}, "run_times": {"this_property": ["r²SCAN single point with electric field gradients (10 atoms, 7×7×7 k-mesh): 7 s on 4 vCPUs (AMD EPYC).", "r²SCAN single point (10 atoms, 7×7×7 k-mesh): 8 s on 4 vCPUs (AMD EPYC).", "Together these used 60 vCPU-seconds."]}}